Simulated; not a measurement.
{"formula": "Rb2PuHCl6", "space_group": "P-1", "property": "relaxed structure and formation energy", "method": {"name": "r²SCAN+U (U = 1 eV on Pu)", "program": "dft", "known_error": "On 18 oxides and halides of Np and Pu in our tests, each left out of the fit of its elements' energies, it missed measured formation enthalpies by 0.04 eV per atom on average, but, partly against estimated enthalpies, it put some halides 0.05 to 0.27 too low."}, "notes": ["A learned potential took the relaxation's first steps, and DFT finished it. No distortion of lower symmetry was looked for, except any that an order of spins or orbitals brings, so the crystal may be unstable against one.", "The values with spin–orbit coupling rest on a further run, with no atom moved and the spins started along c. All the others leave it out.", "The hull is built from a list of measured and predicted phases of these elements, in the same method. Most of those were relaxed by a learned potential and then loosely by DFT, which in a few left the potential's cell as it was.", "The energies of the metals with a U, and of O₂, F₂ and Cl₂, each have a shift that is fitted to measured formation enthalpies.", "The density takes Pu's mass number as 244.", "A label such as Cl1 counts that element's sites, in the structure's order.", "The formation energy is relative to bcc Rb, Pu's fitted energy, H₂ molecules and Cl₂'s fitted energy.", "Our list of phases has no other structure of this formula, so none was compared.", "The moments on plutonium are the spins alone, without the orbital moment, which opposes the spin and is usually as large or larger. The real moments on plutonium, and their order, may be quite different, or they may vanish. With five 5f electrons plutonium's real moment is about 1 μB at most, and with six it is zero, so a larger spin here doesn't mean a larger real moment.", "Plutonium has no stable isotope, so this crystal is radioactive.", "The formation energy isn't corrected for spin–orbit coupling.", "In our tests on NpO₂ and PuO₂, the gap in r²SCAN+U was 0.9 to 1.4 eV too narrow (against the measured gaps in McCleskey et al., J. Appl. Phys. 113, 013515, 2013).", "With spin–orbit coupling a gap in r²SCAN+U is usually too narrow, so it needn't be nearer the real one than the gap without.", "r²SCAN+U can choose the wrong magnetic order, or give one to a crystal that really has none."], "caution": "Some of these results are doubtful; see the notes after them.", "structure": {"cell": {"a": 6.23, "b": 7.872, "c": 7.832, "alpha": 114.28, "beta": 100.47, "gamma": 109.11}, "sites": [["Rb", "2i", 0.4455, 0.2823, 0.6871], ["Pu", "1a", 0, 0, 0], ["H", "1g", 0, 0.5, 0.5], ["Cl", "2i", 0.1164, 0.3762, 0.3707], ["Cl", "2i", 0.1033, 0.8541, 0.248], ["Cl", "2i", 0.4686, 0.2361, 0.0821]], "relaxed_in": "r²SCAN+U (U = 1 eV on Pu)", "before_relaxation": {"source": "a calculated one from the Alexandria database", "space_group": "P-1", "cell": {"a": 6.415, "b": 7.925, "c": 7.945, "alpha": 114.39, "beta": 100.54, "gamma": 108.49}, "sites": [["Rb", "2i", 0.4389, 0.2821, 0.6835], ["Pu", "1a", 0, 0, 0], ["H", "1g", 0, 0.5, 0.5], ["Cl", "2i", 0.1123, 0.3794, 0.3658], ["Cl", "2i", 0.1159, 0.8638, 0.2475], ["Cl", "2i", 0.4467, 0.2297, 0.0711]]}}, "values": {"formation_energy_eV_per_atom": -1.962, "energy_above_hull_meV_per_atom": 81, "band_gap_eV": 1.98, "gap_is_direct": true, "least_direct_gap_eV": 1.98, "density_g_per_cm3": 3.39, "volume_Å3_per_atom": 30.77, "magnetic_order": "ferromagnetic", "kind_of_order_is_decided_in_this_method": false, "net_moment_μB_per_formula_unit": 5.0, "band_gap_with_spin_orbit_eV": 1.77, "dimensions_of_bonding": 3, "is_polar": false, "nearest_neighbours_Å": {"H–Cl": 1.56, "Pu–Cl": 2.68, "Rb–Cl": 3.24}, "neighbours": {"Rb": "7 Cl at 3.24 to 3.43 Å", "Pu": "6 Cl (2 at 2.68, 2 at 2.71 and 2 at 2.91 Å) [PuCl₆ octahedron, angles 78 to 102°]", "H": "2 Cl at 1.56 Å (180° apart)", "Cl1": "1 H at 1.56 Å, 1 Pu at 2.91 Å and 2 Rb at 3.39 and 3.40 Å", "Cl2": "1 Pu at 2.71 Å and 3 Rb (1 at 3.29, 1 at 3.35 and 1 at 3.43 Å)", "Cl3": "1 Pu at 2.68 Å and 2 Rb at 3.24 and 3.26 Å"}, "lowest_mixture_of_other_formulas": [{"formula": "Rb2PuCl5", "space_group": "Pnma", "share_of_atoms": 0.8, "formation_energy_eV_per_atom": -2.41, "structure_is_from": "the Materials Project"}, {"formula": "HCl", "space_group": "Cmc2_1", "share_of_atoms": 0.2, "formation_energy_eV_per_atom": -0.573, "structure_is_from": "the Materials Project"}], "energy_above_that_mixture_meV_per_atom": 81}, "notes_on_the_results": {"notes": ["The lowest orders that were compared lie within 1 meV per magnetic atom of each other, so in this method the crystal would order only below about 10 K, if at all, unless other pairs of spins couple more strongly.", "The magnetic order is undecided, since the lowest states are too close to rank with confidence.", "Occupations of the f shells' natural orbitals, out of 1 for each spin, with U = 1 eV on Pu: Pu, majority 1.00, 0.99 × 4, 0.09, 0.06 and minority 0.05, 0.04, 0.02 × 2, 0.01 × 2, 0.00. These 5f orbitals are found without spin–orbit coupling, which would mix them, so the real states are combinations of them.", "The electrons with a U may settle in several states, and this is the lowest that a search found in this cell.", "The band gap is direct, at the zone-boundary point k = (0.5, −0.5, 0). Both edges of the gap belong to the majority spin. The conduction bands are as low at the zone-boundary point k = (0.5, −0.5, 0.5), to within 0.01 eV. Here k is in the reciprocal axes of the conventional cell."]}, "run_times": {"relaxation_and_ground_state": ["The learned potential PET-OMat, first guess at the structure, which DFT may not use (10 atoms): 9 s on 4 vCPUs (AMD EPYC).", "r²SCAN+U single point, 11 runs (10 atoms, spin-polarised): from 27 s (3×3×3 k-mesh, light settings) to 2.2 min (36 k-points) on 4 vCPUs, summing to 9.5 min.", "r²SCAN+U single point, 10 runs (spin-polarised): from 13 s (20 atoms, 18 k-points, light settings) to 1.9 min (10 atoms, 160 k-points) on 16 vCPUs (Intel Xeon), summing to 6.8 min.", "r²SCAN+U search for the lowest filling of the orbitals, 2 runs (10 atoms, 12 k-points, spin-polarised, light settings): 25 s to 2.6 min each on 4 vCPUs (Intel Xeon).", "r²SCAN+U relaxation (10 atoms, 36 k-points, spin-polarised, 9 steps): 1.8 min on 16 vCPUs (Intel Xeon).", "r²SCAN+U single point with band energies, 3 runs (10 atoms, spin-polarised): from 24 s (36 k-points, bands at 16 k-points) to 78 s (160 k-points, bands at 77 k-points) on 16 vCPUs (Intel Xeon), summing to 2.8 min.", "r²SCAN+U+SOC single point with band energies, 2 runs (10 atoms, 36 k-points): 2.8 min (bands at 16 k-points) and 6.7 min (with a search for the band edges over many further k-points) on 16 vCPUs (Intel Xeon).", "Together these used 6.4 vCPU-hours."]}}